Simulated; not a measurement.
{"formula": "BaPd2AuP", "space_group": "P4/nmm", "property": "band gap", "method": {"name": "HSE06, without phonons or spin–orbit coupling", "program": "dft", "known_error": "In our tests HSE06 closed several narrow gaps, of up to 0.3 eV, and an optical one of 0.75 eV. A zero can also be false where the real crystal has a lower symmetry."}, "values": {"band_gap_eV": 0.0, "band_gap_with_spin_orbit_eV": null}, "structure": {"origin_choice": 2, "cell": {"a": 6.217, "c": 5.346}, "sites": [["Ba", "2a", 0.75, 0.25, 0], ["Pd", "4e", 0, 0, 0.5], ["Au", "2c", 0.25, 0.25, 0.1578], ["P", "2c", 0.25, 0.25, 0.6966]], "relaxed_in": "r²SCAN", "starting_structure": "a calculated one, made by putting other elements into a structure from the Materials Project or the Crystallography Open Database and relaxing it with the learned potential PET-OMat"}, "ground_state": {"method": "r²SCAN", "program": "dft", "energy_above_hull_meV_per_atom": 25, "band_gap_eV": 0.0, "band_gap_with_spin_orbit_eV": 0.0, "magnetic_order": "none"}, "notes_on_the_results": {"notes": ["HSE06 with spin–orbit coupling wasn't run, since so plain a metal would have no gap with it either."]}, "run_times": {"this_property": ["HSE06 single point with band energies (10 atoms, 5×5×5 k-mesh, bands at 7 k-points): 44 s on 16 vCPUs (AMD EPYC)."]}}